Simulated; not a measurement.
{"formula": "Sr2HfRuO6", "space_group": "Fm-3m", "property": "Bader charges", "method": {"name": "r²SCAN, with Bader's analysis of the density", "program": "our DFT code", "known_error": "In our tests on over 100 crystals, our DFT code's and VASP's mean charges of an element differed by 0.01 e in the median, and by about 0.3 e at most, in perchlorates, where our DFT code's match a calculation with all the electrons."}, "notes": ["A Bader charge is not an oxidation state: in a salt it's usually smaller, and in an alloy it also counts how the atoms share the space.", "Our own script averages the atoms' charges, and gives any maximum of the density on a bond between two like atoms of a non-metal or metalloid to those atoms.", "Electrons between the atoms, as in an electride, count as an atom's unless the density has a maximum there.", "The values leave out spin–orbit coupling.", "The remaining notes are on the crystal's structure and ground state.", "Without a U, r²SCAN can turn an insulating oxide or halide with moments into a metal.", "The magnetic orders were compared without spin–orbit coupling, which is strong on Ru, and can change which is lowest.", "r²SCAN can give a metal moments that are too large, or that the real one lacks, and can choose the wrong order."], "caution": "The crystal's structure or ground state is in some doubt; see the notes after the results.", "structure": {"cell": {"a": 8.035}, "sites": [["Sr", "8c", 0.25, 0.25, 0.25], ["Hf", "4a", 0, 0, 0], ["Ru", "4b", 0.5, 0.5, 0.5], ["O", "24e", 0.2546, 0, 0]], "relaxed_in": "r²SCAN", "starting_structure": "a calculated one from the Alexandria database"}, "values": {"mean_charges_e": {"Sr": 1.64, "Hf": 2.62, "Ru": 1.9, "O": -1.3}, "mean_basin_volumes_Å3": {"Sr": 16.4, "Hf": 9.5, "Ru": 10.2, "O": 12.9}}, "ground_state": {"method": "r²SCAN", "program": "our DFT code", "energy_above_hull_meV_per_atom": 16, "magnetic_order": "ferromagnetic"}, "notes_on_the_results": {"notes": ["The remaining notes are on the crystal's structure and ground state.", "The Ru ions lie on a symmetry axis and, by a rough count from the net moment, may have their d level partly filled. Uniform strains that split it led to no clearly lower state, but no run started from a Jahn–Teller distortion that alternates from ion to ion. So r²SCAN could have missed a gap that needs such a distortion, or an order of the orbitals or charges."]}, "run_times": {"this_property": ["Our DFT code, r²SCAN single point with Bader charges (10 atoms, 1,024 k-points, spin-polarised): 45 s on 4 vCPUs (Intel Xeon)."]}}